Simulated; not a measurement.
{"formula": "Na3MoO4Cl", "space_group": "P4/nmm", "property": "relaxed structure and ground state", "method": {"name": "vdW-DF3-opt2", "program": "VASP 6.6.1", "in_general": "The crystal is relaxed with density functional theory in VASP, a plane-wave PAW code, using vdW-DF3-opt2, a nonlocal van der Waals functional, with spin. DFT starts from a learned potential's guess (PET-MAD or PET-OMat) where that lies near the starting structure, and from the starting structure too where the guess goes far. A few collinear magnetic orders are tried wherever a moment survives, and the relaxation keeps the starting symmetry unless such an order lowers it. All this is at 0 K, for perfectly ordered crystals, without zero-point energy, spin–orbit coupling or a Hubbard U. VASP gives the energies, forces and stresses, and our own optimiser moves the atoms and the cell, with the stress corrected for the finite cutoff."}, "values": {"volume_Å3_per_atom": 16.44, "density_g_per_cm3": 2.97, "formation_energy_eV_per_atom": -2.162, "band_gap_eV": 4.26, "least_direct_gap_eV": 4.29, "magnetic_order": "none"}, "structure": {"origin_choice": 2, "cell": {"a": 7.469, "c": 5.306}, "sites": [["Na", "2c", 0.25, 0.25, 0.3577], ["Na", "4d", 0, 0, 0], ["Mo", "2b", 0.75, 0.25, 0.5], ["O", "8i", 0.25, 0.5596, 0.2979], ["Cl", "2c", 0.25, 0.25, 0.8415]], "relaxed_in": "vdW-DF3-opt2", "starting_structure": "a measured one from the Crystallography Open Database", "before_relaxation": {"space_group": "P4/nmm", "origin_choice": 2, "cell": {"a": 7.494, "c": 5.341}, "sites": [["Na", "2c", 0.25, 0.25, 0.3642], ["Na", "4d", 0, 0, 0], ["Mo", "2b", 0.75, 0.25, 0.5], ["O", "8i", 0.25, 0.5616, 0.3025], ["Cl", "2c", 0.25, 0.25, 0.8478]]}}, "measured": ["Measured at an unlisted temperature: a = 7.494 Å and c = 5.341 Å (Han et al., Journal of Solid State Chemistry, 2016; COD 1561543). The relaxed volume is 1.3% smaller. In the measured cell, the relaxed fractional coordinates put every atom within 0.04 Å of its measured place."], "notes_on_the_results": {"notes": ["Relaxed Na₃MoO₄Cl: space group P4/nmm, 18 atoms in the primitive cell, 16.44 Å³ per atom, 2.97 g/cm³", "Neighbours: Na1 has 4 O at 2.33 Å and 2 Cl at 2.57 and 2.74 Å [NaO₄Cl₂ octahedron, angles 82 to 98°]. Na2 has 4 O at 2.49 Å and 2 Cl at 2.77 Å [NaO₄Cl₂ octahedron, angles 79 to 101°]. Mo has 4 O at 1.78 Å [MoO₄ tetrahedron]. O has 1 Mo at 1.78 Å and 3 Na (1 at 2.33 and 2 at 2.49 Å). Cl has 6 Na (1 at 2.57, 1 at 2.74 and 4 at 2.77 Å). The shortest Na–Na distance is 3.25 Å and Na–Mo 3.74 Å.", "Formation energy: −2.162 eV per atom, from bcc Na (space group Im-3m), bcc Mo (space group Im-3m), O₂ molecules and Cl₂ molecules.", "Magnetism: no moments survive from a start with parallel spins.", "Band gap (vdW-DF3-opt2): 4.26 eV, indirect, from Z to Γ. The least direct gap is 4.29 eV, at Γ."]}, "run_times": {"this_calculation": ["VASP, vdW-DF3-opt2 single point, 2 runs (18 atoms): 49 s (16 k-points, spin-polarised, light settings) and 87 s (72 k-points) on 32 vCPUs (Intel Xeon).", "The learned potential PET-OMat, finite-difference Hessian to precondition DFT's relaxation (18 atoms): 9 s on 4 vCPUs (AMD EPYC).", "VASP, vdW-DF3-opt2 relaxation (18 atoms, 16 k-points, 3 steps): 79 s on 32 vCPUs (AMD EPYC).", "VASP, vdW-DF3-opt2 single point with band energies (18 atoms, 45 k-points, bands at 63 k-points): 88 s on 32 vCPUs (Intel Xeon).", "Together these used 2.7 vCPU-hours."]}}